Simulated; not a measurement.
{"formula": "Tl2Ni(SO4)2·6H2O", "space_group": "P2_1/c", "property": "a calculation that gave no result", "of": {"calculation": "Bader's analysis"}, "method": {"name": "Bader's analysis, for the crystal as relaxed in r²SCAN+U (U = 2.4 eV on Ni)", "program": "dft"}, "notes": ["The remaining notes are on the crystal's structure and ground state.", "In our tests on oxides of divalent Mn or Ni, the gap in r²SCAN with a U was mostly too narrow, by up to 1.8 eV.", "With spin–orbit coupling a gap in r²SCAN+U is usually too narrow, so it needn't be nearer the real one than the gap without.", "r²SCAN+U can choose the wrong magnetic order, or give one to a crystal that really has none."], "caution": "The crystal's structure or ground state is in some doubt; see the notes after the results.", "structure": {"cell": {"a": 6.211, "b": 12.309, "c": 9.095, "beta": 106.15}, "sites": [["Tl", "4e", 0.3494, 0.1497, 0.634], ["Ni", "2a", 0, 0, 0], ["H", "4e", -0.004, 0.1867, 0.8566], ["H", "4e", 0.0704, 0.5964, 0.7701], ["H", "4e", 0.0885, 0.1243, 0.2463], ["H", "4e", 0.3181, 0.0913, 0.2139], ["H", "4e", 0.3212, 0.6433, 0.5254], ["H", "4e", 0.3399, 0.5565, 0.4054], ["S", "4e", 0.2661, 0.6346, 0.0925], ["O", "4e", 0.0278, 0.1114, 0.8333], ["O", "4e", 0.0532, 0.6743, 0.1186], ["O", "4e", 0.161, 0.1109, 0.1652], ["O", "4e", 0.2198, 0.5669, 0.9531], ["O", "4e", 0.3007, 0.5654, 0.5018], ["O", "4e", 0.3903, 0.5674, 0.2253], ["O", "4e", 0.4082, 0.7287, 0.0786]], "relaxed_in": "r²SCAN+U (U = 2.4 eV on Ni)", "starting_structure": "a calculated one from the Materials Project"}, "ground_state": {"method": "r²SCAN+U", "program": "dft", "energy_above_hull_meV_per_atom": 0, "magnetic_order": "ferromagnetic", "kind_of_order_is_decided_in_this_method": false}, "notes_on_the_results": {"notes": ["The DFT code has no result, since this run didn't finish.", "The remaining notes are on the crystal's structure and ground state.", "The magnetic order is undecided, since the lowest states are too close to rank with confidence.", "The gap depends on the order: in r²SCAN+U and on the same k-points, another state, with opposed spins and no net moment, has a gap that is 0.08 eV wider.", "The ground state's band edges weren't searched for again with spin–orbit coupling, so its gap with that may be too wide."]}, "run_times": {"this_calculation": ["r²SCAN+U single point with Bader charges, stopped by an error, 3 runs (62 atoms, 60 k-points, spin-polarised): 19 to 29 min each on 16 vCPUs (AMD EPYC), summing to 68 min."]}}